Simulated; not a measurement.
{"formula": "EuAl2O(BO3)2", "space_group": "R32", "property": "band gap", "method": {"name": "HSE06, without phonons or spin–orbit coupling", "program": "our DFT code", "known_error": "In our tests on three rock-salt chalcogenides of divalent europium, HSE06's gap was 1 to 1.5 eV narrower than the measured one, and we have no test on its other compounds."}, "notes": ["With divalent europium this gap depends on the code: VASP's is usually about 0.3 eV narrower than our DFT code's.", "HSE06 with spin–orbit coupling isn't set up here for magnets.", "Coordinates of k are in the reciprocal axes of the conventional cell.", "The remaining notes are on the crystal's structure and ground state.", "r²SCAN can make the volume of a compound of divalent Eu 5% too small.", "r²SCAN puts europium's filled 4f states too high, so the real gap may be much wider than r²SCAN's.", "r²SCAN can choose the wrong magnetic order, or give one to a crystal that really has none."], "caution": "The crystal's structure or ground state is in some doubt; see the notes after the results.", "structure": {"cell": {"a": 4.9, "c": 24.077}, "sites": [["Eu", "3a", 0, 0, 0], ["Al", "6c", 0, 0, 0.4303], ["B", "6c", 0, 0, 0.2653], ["O", "3b", 0, 0, 0.5], ["O", "18f", 0.0295, 0.4201, 0.9342]], "relaxed_in": "r²SCAN", "starting_structure": "a calculated one, made by putting other elements into a structure from the Materials Project or the Crystallography Open Database and relaxing it with the learned potential PET-OMat"}, "values": {"band_gap_eV": 2.83, "gap_type": "direct", "valence_top_at": "Γ", "conduction_bottom_at": "Γ", "least_direct_gap_eV": 2.83, "band_gap_with_spin_orbit_eV": null}, "ground_state": {"method": "r²SCAN", "program": "our DFT code", "energy_above_hull_meV_per_atom": 27, "band_gap_eV": 0.63, "magnetic_order": "ferromagnetic", "kind_of_order_is_decided_in_this_method": false}, "notes_on_the_results": {"notes": ["Both edges belong to the majority spin.", "The valence bands are as high at a point near k = (0.14, 0.14, 0), to within 0.01 eV.", "The remaining notes are on the crystal's structure and ground state.", "The magnetic order is undecided, since the lowest states are too close to rank with confidence.", "The gap depends on the order: in r²SCAN and on the same k-points, another state, with opposed spins and no net moment, has a gap that is 0.05 eV wider."]}, "run_times": {"this_property": ["Our DFT code, HSE06 single point with band energies (12 atoms, 49 k-points, bands at 4 k-points, spin-polarised): 47 s on 16 vCPUs (Intel Xeon)."]}}